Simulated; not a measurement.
{"formula": "Zn2PdO4", "space_group": "Imma", "property": "Seebeck coefficient against doping and temperature", "of": {"carriers": "holes"}, "method": {"name": "Boltzmann equation at a constant relaxation time, on HSE06's bands with spin–orbit coupling, as our own script fitted them to its levels and r²SCAN's", "program": "The DFT code and BoltzTraP2 26.3.1", "known_error": "In our tests on 16 doped crystals with gaps under 1 eV in r²SCAN, it missed 66 measured coefficients by 20 μV/K in the median, and nine in ten by under 70."}, "notes": ["BoltzTraP2 interpolated the bands from 199 k-points that symmetry leaves distinct, and misses further points near the edges by about 3 meV.", "Each mass is that of one parabolic band with as many holes and the same conductivity or Seebeck coefficient.", "The values without an axis are for grains of all orientations side by side.", "While one sign of carrier conducts, the coefficient depends on how the relaxation time changes with energy, and not on its length. The second set of values has scattering in proportion to the density of states, which in doped crystals missed measurements by more, nearly always falling short, and sometimes had the wrong sign.", "Doping only moves the Fermi level in the static crystal's bands, which is crude at 10²¹ per cm³. Phonon drag and polarons are left out, and whether the crystal can be so doped or so heated isn't calculated.", "The remaining notes are on the crystal's structure and ground state.", "The gap of an oxide of Zn, Cd, In or tetravalent Sn in r²SCAN is often half the real one."], "caution": "Some of these results are doubtful; see the notes after them.", "values": {"net_doping_per_cm3": [1e+18, 1e+19, 1e+20, 1e+21], "seebeck_coefficient_microvolt_per_K": {"300 K": [567, 370, 183, 59], "600 K": [664, 466, 272, 113], "900 K": [723, 526, 330, 154]}, "seebeck_coefficient_with_scattering_by_density_of_states_microvolt_per_K": {"300 K": [512, 316, 136, 19], "600 K": [601, 403, 211, 54], "900 K": [653, 457, 262, 91]}, "seebeck_coefficient_by_axis_microvolt_per_K": {"a": {"300 K": [569, 372, 186, 64], "600 K": [670, 472, 279, 120], "900 K": [729, 531, 336, 157]}, "b": {"300 K": [559, 362, 175, 43], "600 K": [649, 451, 257, 103], "900 K": [723, 527, 333, 178]}, "c": {"300 K": [564, 367, 180, 48], "600 K": [651, 453, 258, 87], "900 K": [698, 500, 304, 121]}}, "conductivity_over_relaxation_time_1e18_per_ohm_m_s": {"300 K": [0.02, 0.2, 1.9, 17], "600 K": [0.018, 0.18, 1.8, 16], "900 K": [0.016, 0.16, 1.6, 15]}, "conductivity_over_relaxation_time_by_axis_1e18_per_ohm_m_s": {"a": {"300 K": [0.039, 0.39, 3.9, 36], "600 K": [0.037, 0.37, 3.7, 35], "900 K": [0.035, 0.35, 3.5, 32]}, "b": {"300 K": [0.0082, 0.081, 0.79, 5.6], "600 K": [0.0069, 0.069, 0.67, 5.1], "900 K": [0.006, 0.06, 0.58, 5.1]}, "c": {"300 K": [0.011, 0.11, 1.1, 8.8], "600 K": [0.01, 0.1, 0.97, 7.6], "900 K": [0.0083, 0.083, 0.81, 6.5]}}, "undoped_seebeck_coefficient_microvolt_per_K": {"900 K": -427}, "undoped_seebeck_coefficient_with_scattering_by_density_of_states_microvolt_per_K": {"900 K": -720}, "undoped_seebeck_coefficient_by_axis_microvolt_per_K": {"a": {"900 K": -101}, "b": {"900 K": -786}, "c": {"900 K": -651}}, "undoped_conductivity_over_relaxation_time_1e18_per_ohm_m_s": {"900 K": 0.00056}, "undoped_conductivity_over_relaxation_time_by_axis_1e18_per_ohm_m_s": {"a": {"900 K": 0.00079}, "b": {"900 K": 0.00043}, "c": {"900 K": 0.00046}}, "undoped_carriers_of_each_sign_per_cm3": {"900 K": 1e+16}, "fermi_level_below_the_valence_band_top_eV": {"300 K": [-0.11, -0.04, 0.03, 0.18], "600 K": [-0.27, -0.15, -0.02, 0.16], "900 K": [-0.46, -0.28, -0.09, 0.13]}, "conductivity_mass_in_electron_masses": {"300 K": [1.4, 1.4, 1.5, 1.7], "600 K": [1.6, 1.6, 1.6, 1.8], "900 K": [1.7, 1.7, 1.7, 1.9]}, "seebeck_mass_in_electron_masses": {"300 K": [1.8, 1.8, 1.8, 2.0], "600 K": [1.9, 1.9, 1.9, 2.1], "900 K": [2.0, 2.0, 2.0, 2.1]}, "highest_power_factor_over_relaxation_time_1e10_W_per_m_K2_s": {"300 K": 6.9, "600 K": 20, "900 K": 35}, "doping_at_that_power_factor_per_cm3": {"300 K": 2e+20, "600 K": 8e+20, "900 K": 1e+21}, "seebeck_coefficient_at_that_power_factor_microvolt_per_K": {"300 K": 130, "600 K": 127, "900 K": 154}, "gap_of_these_bands_eV": 1.53}, "structure": {"cell": {"a": 5.881, "b": 6.044, "c": 8.653}, "sites": [["Zn", "4c", 0.25, 0.25, 0.25], ["Zn", "4e", 0, 0.25, 0.6475], ["Pd", "4a", 0, 0, 0], ["O", "8h", 0, 0.0176, 0.2315], ["O", "8i", 0.2284, 0.25, -0.0008]], "relaxed_in": "r²SCAN", "starting_structure": "a guess, made by putting other elements into another crystal's structure, and relaxing or resizing it with learned potentials"}, "ground_state": {"method": "r²SCAN", "program": "dft", "energy_above_hull_meV_per_atom": 19, "magnetic_order": "none"}, "notes_on_the_results": {"notes": ["The bands are r²SCAN's, corrected by a fit to HSE06's own levels at 38 k-points. Near the edges the fit misses a point that is left out of it by about 2 meV, on average.", "The bands have a gap of 1.53 eV, against a gap of 0.25 eV in r²SCAN with spin–orbit coupling.", "Within 0.3 eV of their top, the valence bands have maxima at Γ (one valley).", "The undoped values hang on the gap, and the coefficient above all on the assumption that electrons and holes have the same relaxation time. At 900 K they hold only for a perfect crystal, since a real one's defects can outnumber so few carriers. At 300 and 600 K the gap is too wide for the sums to give them.", "The highest power factor is sought among the dopings of 10¹⁷ to 10²¹ per cm³ that give the coefficient the carriers' own sign, and leave the Fermi level within 0.5 eV of the gap. At 900 K it is still rising at one of those limits.", "The remaining notes are on the crystal's structure and ground state.", "The crystal lies 19 meV per atom above another structure of this formula, one from Alexandria in space group P4_122."]}, "run_times": {"this_property": ["r²SCAN+SOC single point with band energies, 5 runs (14 atoms, 5×5×5 k-mesh): from 11 s (bands at 8 k-points) to 23 s (bands at 84 k-points) on 16 vCPUs (AMD EPYC), summing to 93 s.", "Gaussian-process model of a hybrid's correction to the bands, 3 runs: 1 to 2 s each on 4 vCPUs (AMD EPYC), summing to 5 s.", "HSE06+SOC single point with band energies, 2 runs (14 atoms, 3×3×3 k-mesh, light settings): 71 s (bands at 12 k-points) and 88 s (bands at 18 k-points) on 16 vCPUs (AMD EPYC).", "BoltzTraP2, band interpolation and Boltzmann transport (14 atoms, 7 bands, 199 irreducible k-points): 7 s on 4 vCPUs (AMD EPYC).", "BoltzTraP2, band interpolation and search for valleys (14 atoms, 7 bands, 199 irreducible k-points): 4 s on 4 vCPUs (AMD EPYC).", "Together these used 68 vCPU-minutes."]}}